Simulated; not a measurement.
{"formula": "MnCoZn2", "space_group": "I4/mmm", "property": "electric field gradients and quadrupole couplings", "method": {"name": "r²SCAN", "program": "dft", "known_error": "In our tests on 74 crystals, none a known magnet or with a U, 83 quadrupole couplings lay typically 10% from the measured ones, but small ones can be far off, and in four salts with nearly degenerate d orbitals Fe's Mössbauer splittings were mostly 1.6 to 3 times too large."}, "notes": ["The gradients are for atoms at rest. Vzz is the tensor's principal value of largest size. A coupling is the size of eQVzz/h, for the isotope's tabulated quadrupole moment Q (Stone, IAEA, INDC(NDS)-0833, 2021). A site's number counts its element's sites in the structure's order.", "The gradients are those of the magnetic state, whose order, uneven filling of the orbitals or slight distortion can give a site a gradient or an asymmetry that the structure's symmetry forbids. Where it makes a site's atoms differ, the largest is given. An NQR line leaves out the hyperfine field of that order, which would split it.", "The remaining notes are on the crystal's structure and ground state.", "r²SCAN puts the magnetic metals Cr, Fe and Co too low in energy beside many of their compounds, so one that has been made can seem unstable, most of all where that element is among its competing phases.", "r²SCAN can give a metal moments that are too large, or that the real one lacks, and can choose the wrong order."], "caution": "Some of these results are doubtful; see the notes after them.", "values": {"sites": {"Mn": {"Vzz_1e21_V_per_m2": 0.19, "asymmetry": 0.0, "isotope": "55Mn", "quadrupole_coupling_size_MHz": 1.51, "highest_NQR_line_MHz": 0.454}, "Co": {"Vzz_1e21_V_per_m2": 3.01, "asymmetry": 0.0, "Vzz_axis": "along c", "isotope": "59Co", "quadrupole_coupling_size_MHz": 30.6, "highest_NQR_line_MHz": 6.56}, "Zn1": {"Vzz_1e21_V_per_m2": 3.54, "asymmetry": 0.97, "isotope": "67Zn", "quadrupole_coupling_size_MHz": 10.4, "highest_NQR_line_MHz": 2.77}, "Zn2": {"Vzz_1e21_V_per_m2": 1.55, "asymmetry": 0.0, "isotope": "67Zn", "quadrupole_coupling_size_MHz": 4.58, "highest_NQR_line_MHz": 1.37}}}, "structure": {"cell": {"a": 4.198, "c": 11.633}, "sites": [["Mn", "4e", 0, 0, 0.1346], ["Co", "4d", 0, 0.5, 0.25], ["Zn", "4c", 0, 0.5, 0], ["Zn", "4e", 0, 0, 0.364]], "relaxed_in": "r²SCAN", "starting_structure": "a calculated one from the Alexandria database"}, "ground_state": {"method": "r²SCAN", "program": "dft", "energy_above_hull_meV_per_atom": 10, "magnetic_order": "antiferromagnetic"}, "notes_on_the_results": {"notes": ["By Löwdin's projections, Co's d orbitals hold 7.96 electrons, and dxy + dx²−y² − (dxz + dyz)/2 − dz² is +0.02, with z along the axis of Vzz. These counts move charge from anions to cations, so they compare only between sites with like neighbours, and to about 0.03 electron. A positive imbalance makes Vzz more positive, but uneven p orbitals, which aren't counted, often outweigh it.", "At Mn, Zn1 and Zn2, a coarser mesh of k-points may change the gradient by up to a quarter, or by 0.04 × 10²¹ V/m² where it is small.", "Where the asymmetry is near 1, Vzz's sign and axis say little.", "The remaining notes are on the crystal's structure and ground state.", "The crystal lies 10 meV per atom above another structure of this formula, one from Alexandria in space group I4/mmm too but with its atoms arranged differently."]}, "run_times": {"this_property": ["r²SCAN single point with electric field gradients, 2 runs (16 atoms, spin-polarised): 24 s (432 k-points) and 36 s (968 k-points) on 16 vCPUs (AMD EPYC).", "r²SCAN single point (16 atoms, 432 k-points, spin-polarised): 31 s on 16 vCPUs (AMD EPYC).", "Together these used 24 vCPU-minutes."]}}